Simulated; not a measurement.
{"formula": "Sr2CeZnS5", "space_group": "Cmc2_1", "property": "effective masses", "method": {"name": "r²SCAN without spin–orbit coupling or phonons, as the bare bands' conductivity masses, averaged over each edge's carriers at 300 K", "program": "The DFT code and BoltzTraP2 26.3.1"}, "notes": ["A carrier's mass is the harmonic mean over directions.", "The distance to the next band is the least at one k-point, among the states within 0.1 eV of the edge.", "A density-of-states mass gives the effective density of states at 300 K, and can lie under the conductivity mass where a band isn't parabolic.", "Values are capped at 50 mₑ. A heavier mass is only rough, and the interpolation's noise can make it far too light.", "Coordinates of k are in the reciprocal axes of the conventional cell.", "The remaining notes are on the crystal's structure and ground state.", "r²SCAN leaves the 4f electron of trivalent Ce at the Fermi level, which can make an insulator a metal. A partly filled 4f shell has several states in r²SCAN, and a calculation can end in one that is up to 0.1 eV per atom above the lowest."], "caution": "Some of these results are doubtful; see the notes after them.", "values": {"electron_mass_mₑ": 37, "electron_masses_by_direction_mₑ": {"along a": 13, "along c": "over 50", "along b": "over 50"}, "electron_density_of_states_mass_mₑ": 29, "effective_density_of_conduction_states_at_300_K_per_cm3": 3.9e+21, "conduction_bottom_at": "zone-boundary point k = (0, 1, 0)", "distance_to_the_next_conduction_band_eV": 0.0, "hole_mass_mₑ": 1.3, "hole_masses_by_direction_mₑ": {"along c": 0.73, "along a": 1.0, "along b": 43}, "hole_density_of_states_mass_mₑ": 1.8, "effective_density_of_valence_states_at_300_K_per_cm3": 6.3e+19, "valence_top_at": "Γ", "distance_to_the_next_valence_band_eV": 0.13}, "structure": {"cell": {"a": 4.054, "b": 17.418, "c": 12.36}, "sites": [["Sr", "4a", 0, 0.1069, 0], ["Sr", "4a", 0, 0.1206, 0.3612], ["Ce", "4a", 0, 0.2055, 0.6632], ["Zn", "4a", 0, 0.4462, 0.2451], ["S", "4a", 0, 0.049, 0.6463], ["S", "4a", 0, 0.2909, 0.015], ["S", "4a", 0, 0.3101, 0.3126], ["S", "4a", 0, 0.3574, 0.6769], ["S", "4a", 0, 0.4982, 0.9099]], "relaxed_in": "r²SCAN", "starting_structure": "a calculated one from the Alexandria database"}, "ground_state": {"method": "r²SCAN", "program": "dft", "energy_above_hull_meV_per_atom": 35, "magnetic_order": "none"}, "notes_on_the_results": {"notes": ["The conduction band comes within 0.02 eV of its bottom at Γ too.", "Electrons, whose edge lies at the zone-boundary point k = (0, 1, 0): 13.0 mₑ along a, 210 along c and 9100 along b, with a harmonic mean of 36.8. Their band comes within 0.02 eV of that edge at Γ, where the gap counts as direct. Their density-of-states mass, with all bands and valleys, is 28.9 mₑ. At the edge's own wavevector, the next band lies 0.01 eV higher. Among the states within 0.1 eV of the edge, that vertical distance falls to zero.", "HSE06 puts the conduction bottom at zone-boundary point k = (0.5, 0.5, 0.5), so the electrons' masses may differ from these.", "The gap of these bands, 0.92 eV, is well under HSE06's with spin–orbit coupling, 1.72, so their edges may be other states than the real ones, or have other shapes.", "The conduction band may be cerium's 4f, which r²SCAN misplaces.", "The remaining notes are on the crystal's structure and ground state.", "At its size, the gap in r²SCAN is typically 20 to 40% too narrow, by our tests, and can be under half the real one.", "Its Ce comes out tetravalent, with no moment, which is doubtful in a compound without N, O, F or Cl: in our tests Ce was trivalent in all 30 such compounds that had a gap and a measured structure, though most of their formulas ask for that. So the real crystal, if it exists, may have moments on Ce, and then a narrower gap or none, whatever the method's usual error."], "on_the_method": {"known_error": "We have no test on bands as narrow as its electrons', whose masses depend strongly on the functional, and whose real carriers often hop as small polarons."}}, "run_times": {"this_property": ["r²SCAN single point with band energies, 6 runs (18 atoms, 81 k-points): from 28 s (bands at 28 k-points) to 98 s (bands at 320 k-points) on 16 vCPUs, summing to 4.7 min.", "r²SCAN single point with band energies (18 atoms, 81 k-points, bands at 1 k-point): 93 s on 4 vCPUs (Intel Xeon).", "BoltzTraP2, band interpolation and Boltzmann transport (18 atoms, 19 bands, 529 irreducible k-points): 23 s on 4 vCPUs (AMD EPYC).", "Together these used 83 vCPU-minutes."]}}